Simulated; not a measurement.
{"material": "amorphous Hf₄₉Si₂₆La₂₅ oxide", "family": "amorphous high-κ oxides", "design": {"base": "Hf", "second": "Si", "second_percent": 26, "third": "La", "third_percent": 25, "fourth": null, "fourth_percent": 0, "nitrogen": 0}, "nominal_atomic_percent": {"Hf": 17.04, "La": 8.7, "O": 65.22, "Si": 9.04}, "method": "The learned potential PET-MAD-S 1.6 cooled 6 melts of about 100 atoms (starting temperature 4400 to 4500 K) at 96 to 99 K/ps, with its pressure corrected to DFT's, to 45% of their starting temperature, and then to 300 K in a few ps. r²SCAN+rVV10 then relaxed each glass's atoms and volume at 0 K. Springs kept the hot anions from pairing. So fast a quench leaves more disorder than a real glass has, and the composition may really crystallise or unmix. VASP then calculated the cells in r²SCAN+rVV10 at one k-point, without spin. A learned potential proposes how the ions follow a strain or a field, and directions in which it slides are pinned. That can leave one cell's modulus a fifth too high. The moduli are Voigt's averages, an upper bound. Neighbours are counted within 1.32 times the cation's usual distance to its three nearest anions, and their means are over the cations. The mean bond length averages each kind of bond's median. The formation energy is from the elements' crystals and molecules, with no correction. The electrons' responses are plain r²SCAN's. The spectrum is of independent electrons on a finer mesh, with the empty bands raised by HSE06's shift. Tauc's line is fitted where α is 30,000 to 200,000 per cm, and no gap is given where it ends well below the cells' lowest transitions. The index is at 633 nm, from ε∞ in a finite field, with that spectrum's dispersion.", "check_against_measurements": {"summary": "Against measurements on dense films and bulk glasses of oxides and oxynitrides, this method's mean error, and its root-mean-square error in a change, were: density 1% low and 5% (45 cases); Young's modulus 18% low and 21% (29 cases); index 1% high and 3% (34 cases); dielectric constant κ 3% low and 37% (76 cases); Tauc gap 13% low and 23% (31 cases, and 1 with no value). Over amorphous materials of all sorts, they were 1% high and 2% for 50 bond lengths, and 1% high and 13% for 53 coordination numbers. No formation energy or thermal conductivity was compared.", "properties": {"density": {"bar": "met", "least_change_taken_as_resolved": "12%"}, "Young's modulus": {"bar": "missed, with an error in a change of 21% (23% among films), against a bar of 11% and 64% for predicting no change", "least_change_taken_as_resolved": "26%"}, "refractive index": {"bar": "missed, with an error in a change of 4.1% among films, against a bar of 3.5% and 19% for predicting no change", "least_change_taken_as_resolved": "7%"}, "dielectric constant κ": {"bar": "missed, with an error in a change of 37% (45% among films), against a bar of 15% and 90% for predicting no change", "least_change_taken_as_resolved": "57%"}, "Tauc gap": {"bar": "missed, with an error in a change of 23%, against a bar of 9% and 39% for predicting no change", "least_change_taken_as_resolved": "26%"}, "mean bond length": {"bar": "missed, with an error in a change of 2.7% among films, against a bar of 2% and 22% for predicting no change", "least_change_taken_as_resolved": "4%"}, "mean coordination number": {"bar": "missed, with an error in a change of 13% (15% among films), against a bar of 10% and 69% for predicting no change", "least_change_taken_as_resolved": "17%"}}}, "density_g_per_cm3": {"mean": 6.835, "standard_error": 0.053, "cells": 6}, "youngs_modulus_gpa": {"mean": 104.045, "standard_error": 3.79, "cells": 6}, "refractive_index": {"mean": 1.928, "standard_error": 0.005, "cells": 4}, "static_dielectric_constant": {"mean": 16.571, "standard_error": 0.394, "cells": 4}, "tauc_gap_ev": {"mean": 5.788, "standard_error": 0.053, "cells": 4}, "mean_coordination": {"mean": 5.904, "standard_error": 0.035, "cells": 6}, "mean_bond_length_angstrom": {"mean": 2.141, "standard_error": 0.011, "cells": 6}, "formation_energy_ev_per_atom": {"mean": -3.558, "standard_error": 0.003, "cells": 6}, "neighbours": {"Hf": {"O": {"number": 6.118, "median_distance_angstrom": 2.089}}, "La": {"O": {"number": 7.442, "median_distance_angstrom": 2.509}}, "O": {"Hf": {"number": 1.6, "median_distance_angstrom": 2.089}, "La": {"number": 0.992, "median_distance_angstrom": 2.509}, "Si": {"number": 0.556, "median_distance_angstrom": 1.632}}, "Si": {"O": {"number": 4.019, "median_distance_angstrom": 1.632}}}, "spectrum": {"note": "Near and below the gap it includes the defect states that so fast a quench leaves.", "photon_energy_ev": [4.8, 5.3, 5.8, 6.3, 6.8, 7.3, 7.8, 8.3, 8.8], "epsilon_2": [0.0, 0.001, 0.038, 0.366, 1.321, 2.636, 3.426, 3.889, 4.086]}, "notes_on_the_results": {"remarks": ["HSE06's highest filled and lowest empty levels at Γ, which may be a defect's, lie 5.48, 5.16, 5.72, 5.66 eV apart in the cells. It puts the six levels on each side of the gap 1.19 eV further apart, on average, than r²SCAN does.", "Tauc's line is fitted to the cells' mean r²SCAN spectrum of independent electrons, raised by that much, where α is 30,000 to 200,000 cm⁻¹. α first reaches 10,000 cm⁻¹ at 5.95 eV and 100,000 cm⁻¹ at 6.55 eV.", "The cells' own indices are 1.935, 1.914, 1.933, 1.929, and those cells' mean density is 6.788 g/cm³."]}, "run_times": ["melt and quench on the learned potential PET-MAD-S 1.6 (with VASP's single points, to correct its pressure), 6 runs (98 to 103 atoms): 5,070 to 8,109 s each on 4 vCPUs (AMD EPYC).", "r²SCAN+rVV10 relaxation in VASP, 6 runs (98 to 103 atoms): 339 to 1,768 s each on 16 vCPUs (AMD EPYC, Intel Xeon).", "r²SCAN response to a field in VASP, 4 runs (98 to 103 atoms): 2,153 to 2,302 s each on 16 vCPUs (AMD EPYC).", "r²SCAN+rVV10 force constants in VASP, 4 runs (98 to 103 atoms): 996 to 1,508 s each on 16 vCPUs (AMD EPYC).", "r²SCAN+rVV10 elastic constants in VASP, 6 runs (98 to 103 atoms): 1,143 to 2,001 s each on 16 vCPUs (AMD EPYC, Intel Xeon).", "HSE06 levels in VASP, 4 runs (98 to 103 atoms): 306 to 403 s each on 16 vCPUs (AMD EPYC).", "r²SCAN optical spectrum in VASP, 4 runs (98 to 103 atoms): 802 to 1,250 s each on 16 vCPUs (AMD EPYC, Intel Xeon)."]}